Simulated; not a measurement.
{"formula": "Y6OsO12", "space_group": "R-3", "property": "refractive index and optical absorption", "method": {"name": "r²SCAN by independent particles, moved to HSE06's gap, without excitons, local fields, phonons or spin–orbit coupling", "program": "dft", "known_error": "We have no test on magnets, and in our tests on 54 other crystals with direct gaps over 1.2 eV, it missed the refractive index measured below the gap by 3% on average."}, "notes": ["Spin–orbit coupling, which is left out, may change the gap and this spectrum.", "The onsets share the error of HSE06's gap. In our one test on a magnet of a 4d or 5d metal HSE06's gap was about 2 eV wider than the measured one, and in 44 magnetic insulators of 3d metals it missed by 0.7 eV on average.", "The remaining notes are on the crystal's structure and ground state.", "The magnetic orders were compared without spin–orbit coupling, which is strong on Os, and can change which is lowest.", "r²SCAN can choose the wrong magnetic order, or give one to a crystal that really has none."], "caution": "Some of these results are doubtful; see the notes after them.", "structure": {"cell": {"a": 9.76, "c": 9.317}, "sites": [["Y", "18f", 0.0424, 0.2544, 0.6444], ["Os", "3a", 0, 0, 0], ["O", "18f", 0.0322, 0.2239, 0.4007], ["O", "18f", 0.0396, 0.1843, 0.8892]], "relaxed_in": "r²SCAN", "starting_structure": "a calculated one from the Open Quantum Materials Database"}, "values": {"refractive_index_at_long_wavelengths": 2.15, "electronic_permittivity": 4.61, "refractive_index_at_589_nm": 2.19, "birefringence_at_long_wavelengths": 0.161, "birefringence_at_589_nm": 0.099, "abbe_number": null, "onset_of_direct_absorption_at_1_per_μm_eV": 1.52, "onset_above_band_gap_eV": 0.01, "onset_of_direct_absorption_at_10_per_μm_eV": 1.62, "direct_absorption_at_589_nm_per_μm": 0.012, "efficiency_of_an_ideal_solar_cell_0.5_μm_thick_by_direct_absorption_percent": 17.6}, "ground_state": {"method": "r²SCAN", "program": "dft", "energy_above_hull_meV_per_atom": 0, "magnetic_order": "antiferromagnetic", "kind_of_order_is_decided_in_this_method": false}, "notes_on_the_results": {"notes": ["Every transition is moved up by 1.18 eV, which makes the least direct gap 1.51 eV, as in HSE06. That is also its band gap.", "The transition across r²SCAN's least direct gap is forbidden or nearly so: its Kane energy 2|p|²/m is under 0.01 eV. No transition at that point up to 3.0 eV higher has a mean Kane energy of 1 eV.", "Some polarisation reaches 1 per μm at 1.51 eV, and each has done so by 2.29 eV. But they don't all reach it at once until 2.62 eV. By axis, it is first reached at 1.52 eV across c and 1.53 eV along c.", "Up to 9 eV, the mean ε₂, smoothed by 0.1 eV, has peaks of 1.3 at 1.6 eV, 0.78 at 2.7 eV, 3.4 at 4.4 eV and 4.8 at 8.4 eV.", "Light of 589 nm lies above the direct gap, so the index there is the real part of a complex one, which we haven't tested and which can change fast with the wavelength. The mean index rises by 0.2783 from 656 to 486 nm, for an Abbe number of 4.3, which doesn't count, since the crystal absorbs at or near those wavelengths.", "Sunlight (AM1.5G) offers 28.8 mA/cm² above the band gap of 1.51 eV, of which a film 500 nm thick on a mirror, with no reflection at its front, absorbs 16.0. With only the radiative loss of a perfect absorber with that gap, a film's efficiency would be 17.6%. That is as uncertain as the absorption near the edge.", "The shift exceeds the gap that it corrects, so the strength of the absorption near the edge is uncertain. Where that absorption is strong, the index is uncertain too, even at long wavelengths. In a magnet one shift for all transitions is crude, and those within an ion's own shell, which colour many such crystals, are missing. Its magnetic order, with its orbitals, has less symmetry than the given structure, and so adds to any difference between polarisations. Domains, or warmth, would average that part out. If p, d or f levels of Os form a band edge, spin–orbit coupling mixes them, which can brighten a weak or forbidden transition, though not one that parity forbids, and can shrink the spread between polarisations.", "The order of its spins splits polarisations that the given structure makes alike, so the spread of the onsets is unsure, and the birefringence may owe something to that order.", "HSE06 can hold up moments and open a false gap in a compound of a 4d or 5d metal that is really a metal, as many ruthenates and molybdates are.", "The remaining notes are on the crystal's structure and ground state.", "The magnetic order is undecided, since the lowest states are too close to rank with confidence.", "A distortion to a lower symmetry strains the crystal by up to 0.7% and shifts atoms by up to 0.05 Å, which is averaged out in the structure that is given.", "The ground state's band edges weren't searched for again with spin–orbit coupling, so its gap with that may be too wide.", "Without a U, the gap in r²SCAN of a compound with moments on an open d shell can be several times too narrow."]}, "run_times": {"this_property": ["HSE06 single point with band energies (38 atoms, 18 k-points, bands at 8 k-points, spin-polarised): 97 s on 32 vCPUs (Intel Xeon).", "r²SCAN single point with independent-particle optics (38 atoms, 100 k-points, 50-point k-mesh for the optics, 335 bands, k·p interpolation between the k-points, spin-polarised): 4.2 min on 16 vCPUs (Intel Xeon).", "r²SCAN single point with independent-particle optics (38 atoms, 100 k-points, 1 k-point for the optics, 114 empty bands, spin-polarised): 2.6 min on 16 vCPUs (Intel Xeon).", "Together these used 2.7 vCPU-hours."]}}